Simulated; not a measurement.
{"formula": "SrPd4Bi", "space_group": "F-43m", "property": "relaxed structure and formation energy", "method": {"name": "r²SCAN", "program": "our DFT code", "known_error": "On alloys and other crystals with few anions or none in our tests, it missed measured formation enthalpies by 0.05 eV per atom and volumes by 1.5% on average. Its competing phases and elements may have used any of our builds. Put on one zero, their energies agreed within 0.13 meV per atom in nine of ten, but about one magnetic run in fifty ended in another state."}, "notes": ["A learned potential took the relaxation's first steps, and DFT finished it. No distortion of lower symmetry was looked for, except any that an order of spins or orbitals brings, so the crystal may be unstable against one.", "The hull is built from a list of measured and predicted phases of these elements, in the same method. Most of those were relaxed by a learned potential and then loosely by DFT, which in a few left the potential's cell as it was.", "In our tests the cohesive energies of 22 transition metals missed by 0.4 eV per atom on average, and a compound carries its elements' errors in proportion.", "Without spin–orbit coupling, which lowers free atoms of Tl, Pb, Bi and Po, the cohesive energy is too high.", "The states at the Fermi level are averaged over about 0.1 eV.", "The formation energy is relative to fcc Sr (ferromagnetic in r²SCAN, unlike the real metal; the moments lower that metal by about 8 meV per Sr atom), fcc Pd (ferromagnetic in r²SCAN, unlike the real metal; the moments lower that metal by about 10 meV per Pd atom) and rhombohedral Bi.", "Our list of phases has no other structure of this formula, so none was compared."], "values": {"formation_energy_eV_per_atom": -0.387, "energy_above_hull_meV_per_atom": 107, "cohesive_energy_eV_per_atom": 3.8, "band_gap_eV": 0.0, "states_at_fermi_level_per_eV_per_atom": 0.95, "unenhanced_sommerfeld_coefficient_mJ_per_K2_per_mol_of_atoms": 2.24, "density_g_per_cm3": 10.27, "volume_Å3_per_atom": 19.46, "magnetic_order": "none", "formation_energy_with_spin_orbit_eV_per_atom": -0.37, "band_gap_with_spin_orbit_eV": 0.0, "states_at_fermi_level_with_spin_orbit_per_eV_per_atom": 0.82, "dimensions_of_bonding": 3, "is_polar": false, "nearest_neighbours_Å": {"Pd–Pd": 2.73, "Pd–Bi": 3.22, "Sr–Pd": 3.22}, "neighbours": {"Sr": "12 Pd at 3.22 Å and 4 Bi at 3.36 Å", "Pd": "6 Pd (3 at 2.73 and 3 at 2.75 Å), 3 Bi at 3.22 Å and 3 Sr at 3.22 Å [icosahedron]", "Bi": "12 Pd at 3.22 Å and 4 Sr at 3.36 Å"}, "lowest_mixture_of_other_formulas": [{"formula": "Sr2Pd9Bi3", "space_group": "Cmcm", "share_of_atoms": 0.778, "formation_energy_eV_per_atom": -0.481, "structure_is_from": "Alexandria"}, {"formula": "SrPd3", "space_group": "R-3m", "share_of_atoms": 0.222, "formation_energy_eV_per_atom": -0.54, "structure_is_from": "Alexandria"}], "energy_above_that_mixture_meV_per_atom": 107}, "structure": {"cell": {"a": 7.758}, "sites": [["Sr", "4a", 0, 0, 0], ["Pd", "16e", 0.6245, 0.6245, 0.6245], ["Bi", "4c", 0.25, 0.25, 0.25]], "relaxed_in": "r²SCAN", "before_relaxation": {"source": "a calculated one from the Alexandria database", "space_group": "F-43m", "cell": {"a": 7.832}, "sites": [["Sr", "4a", 0, 0, 0], ["Pd", "16e", 0.6244, 0.6244, 0.6244], ["Bi", "4c", 0.25, 0.25, 0.25]]}}, "notes_on_the_results": {"notes": ["The values with spin–orbit coupling rest on a further run, with no atom moved. All the others leave it out. In our tests on six compounds, our DFT code and VASP differed by 0.01 eV per atom on average in the coupling's effect on the formation energy. The coupling's change in the states at the Fermi level is only rough, above all near a band's edge, since its tetrahedra aren't corrected for the bands' curvature.", "No lower state came from starting with parallel or opposed spins."]}, "run_times": {"relaxation_and_ground_state": ["The learned potential PET-MAD, first guess at the structure, which DFT may not use (6 atoms): 9 s on 4 vCPUs (AMD EPYC).", "Our DFT code, r²SCAN single point, 11 runs: from 7 s (6 atoms, 7×7×7 k-mesh, light settings) to 36 s (12 atoms, 216 k-points, spin-polarised, light settings) on 4 vCPUs (Intel Xeon), summing to 2.9 min.", "Our DFT code, r²SCAN single point, 2 runs (12 atoms, spin-polarised, light settings): 7 s (256 k-points) and 32 s (216 k-points) on 16 vCPUs.", "Our DFT code, r²SCAN relaxation (6 atoms, 7×7×7 k-mesh, 4 steps): 9 s on 4 vCPUs (Intel Xeon).", "Our DFT code, r²SCAN single point with band energies (6 atoms, 7×7×7 k-mesh, bands at 72 k-points): 28 s on 4 vCPUs (Intel Xeon).", "Our DFT code, r²SCAN single point with density of states (6 atoms, 6×6×6 k-mesh, 12×12×12 k-mesh for the density of states): 19 s on 4 vCPUs (Intel Xeon).", "Our DFT code, r²SCAN+SOC single point with density of states (6 atoms, 6×6×6 k-mesh, 12×12×12 k-mesh for the density of states): 9 s on 16 vCPUs (AMD EPYC).", "Together these used 29 vCPU-minutes."]}}